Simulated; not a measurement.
{"formula": "Mg(NH3)2Cl2", "space_group": "C2/m", "property": "effective masses", "method": {"name": "r²SCAN+rVV10 without spin–orbit coupling or phonons, as the bare bands' conductivity masses, averaged over each edge's carriers at 300 K", "program": "The DFT code and BoltzTraP2 26.3.1", "known_error": "In our tests against HSE06 with spin–orbit coupling, r²SCAN's mean masses were 8% off for the electrons of 12 semiconductors and 13% off for the holes of nine, which were mostly too light."}, "notes": ["A carrier's mass is the harmonic mean over directions.", "The distance to the next band is the least at one k-point, among the states within 0.1 eV of the edge.", "The remaining notes are on the crystal's structure and ground state.", "The gap in r²SCAN+rVV10 is typically 20 to 30% too narrow, by our tests."], "structure": {"cell": {"a": 8.066, "b": 8.049, "c": 3.724, "beta": 90.97}, "sites": [["Mg", "2a", 0, 0, 0], ["N", "4i", 0.2654, 0, 0.0079], ["H", "4i", 0.316, 0, 0.7599], ["H", "8j", 0.1851, 0.3989, 0.8645], ["Cl", "4h", 0, 0.2162, 0.5]], "relaxed_in": "r²SCAN+rVV10", "starting_structure": "a calculated one from the Materials Project"}, "values": {"electron_mass_mₑ": 0.42, "electron_masses_by_direction_mₑ": {"along b": 0.41, "at 4° from a": 0.42, "at 4° from the normal to the ab plane": 0.43}, "electron_density_of_states_mass_mₑ": 0.42, "effective_density_of_conduction_states_at_300_K_per_cm3": 6.7e+18, "conduction_bottom_at": "Γ", "distance_to_the_next_conduction_band_eV": 1.6, "hole_mass_mₑ": 1.4, "hole_masses_by_direction_mₑ": {"at 5° from the normal to the bc plane": 0.72, "along b": 2.4, "at 5° from c": 2.7}, "hole_density_of_states_mass_mₑ": 1.6, "effective_density_of_valence_states_at_300_K_per_cm3": 5e+19, "valence_top_at": "Γ", "distance_to_the_next_valence_band_eV": 0.46}, "ground_state": {"method": "r²SCAN+rVV10", "program": "dft", "energy_above_hull_meV_per_atom": 0, "magnetic_order": "none"}, "notes_on_the_results": {"notes": ["The remaining notes are on the crystal's structure and ground state.", "The crystal's relaxation began in space group C2 with 11 atoms in the primitive cell, and ended within 0.03 Å of the higher symmetry of space group C2/m."]}, "run_times": {"this_property": ["r²SCAN+rVV10 single point with band energies, 5 runs (11 atoms, 72 k-points): from 6 s (bands at 123 k-points) to 8 s (bands at 320 k-points) on 16 vCPUs (Intel Xeon), summing to 34 s.", "BoltzTraP2, band interpolation and Boltzmann transport (11 atoms, 2 bands, 567 irreducible k-points): 7 s on 4 vCPUs (AMD EPYC).", "Together these used 9.5 vCPU-minutes."]}}